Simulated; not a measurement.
{"formula": "KRuIrO6", "space_group": "P312", "property": "magnetic ground state among collinear orders", "method": {"name": "r²SCAN", "program": "dft", "known_error": "On insulators without a U in our tests, it told rightly whether a magnet has a net moment or is an antiferromagnet in 124 of 135, missed measured ordered moments by 0.4 μB on average, and gave an order to 9 of 22 that really have none. Its competing phases and elements may have used any of our builds. Put on one zero, their energies agreed within 0.13 meV per atom in nine of ten, but about one magnetic run in fifty ended in another state."}, "notes": ["The moments are spins alone, and a site's is that within a sphere whose radius is about 0.4 of its atom's shortest bond. That holds only a third to three quarters of a 4d or 5d ion's spin.", "The values with spin–orbit coupling rest on a further run, with no atom moved and the spins started along c. All the others leave it out.", "The ground state's two gaps alone don't show whether spin–orbit coupling has inverted the bands.", "With spin–orbit coupling a gap in r²SCAN is usually too narrow, unless the bands are inverted, so it needn't be nearer the real one than the gap without.", "The magnetic orders were compared without spin–orbit coupling, which is strong on Ru and Ir, and can change which is lowest."], "caution": "Some of these results are doubtful; see the notes after them.", "values": {"magnetic_order": "ferrimagnetic", "kind_of_order_is_decided_in_this_method": true, "net_moment_μB_per_formula_unit": 0.0, "site_moments_μB": {"Ru": 1.16, "Ir": -0.84, "O": -0.05}, "with_spin_orbit": {"sizes_of_spin_moments_μB": {"Ru": 1.14, "Ir": 0.75}, "net_spin_moment_μB_per_formula_unit": 0.19}, "without_it_on_the_same_k_points": {"sizes_of_spin_moments_μB": {"Ru": 1.16, "Ir": 0.84}, "net_spin_moment_μB_per_formula_unit": 0.0}, "list_of_orders": [{"order": "spins opposed in all of the Ir–Ru pairs at 3.02 Å, all of the Ru–Ru pairs at 5.79 Å and all of the Ir–Ir pairs at 5.79 Å", "energy_meV_per_magnetic_atom": -0.2}, {"order": "the ground state's order (spins opposed in all of the Ir–Ru pairs at 3.02 Å, none of the Ru–Ru pairs at 5.79 Å and none of the Ir–Ir pairs at 5.79 Å)", "energy_meV_per_magnetic_atom": 0}, {"order": "spins opposed in 2/3 of the Ir–Ru pairs at 3.02 Å, none of the Ru–Ru pairs at 5.79 Å and none of the Ir–Ir pairs at 5.79 Å (0.8 μB on Ru and 0.5 μB on Ir)", "energy_meV_per_magnetic_atom": 107}]}, "structure": {"cell": {"a": 5.227, "c": 5.788}, "sites": [["K", "1a", 0, 0, 0], ["Ru", "1d", "1/3", "2/3", 0.5], ["Ir", "1f", "2/3", "1/3", 0.5], ["O", "6l", -0.0011, 0.3829, 0.6785]], "relaxed_in": "r²SCAN", "starting_structure": "a calculated one from the Alexandria database"}, "ground_state": {"method": "r²SCAN", "program": "dft", "energy_above_hull_meV_per_atom": 33}, "notes_on_the_results": {"notes": ["By their coarse meshes of k-points, the list's energies can be several meV off.", "Spins are opposed in all of the Ir–Ru pairs at 3.02 Å.", "No state is clearly lower than this one, of those found from nine collinear starts. The list's distances and energies, per Ru or Ir atom, are from rougher runs with fewer k-points, on the structure relaxed from parallel spins. With the two compared states relaxed and with the full k-points, the lowest of them lies 0.2 meV per Ru or Ir atom below this state, which is too little to count. Some spins of a parallel start turned over by themselves, so there is no relaxed parallel state to compare with. The list leaves out further states, from +110 up. In the list, the state at +107 is a metal.", "Without a U, the gap in r²SCAN of a compound with moments on an open d shell can be several times too narrow."]}}